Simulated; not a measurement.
{"subject": "A step of wet etching: the Ge–O bond of Ge(OH)₃–OGe(OH)₃, attacked in water by H₃O⁺ (hydrolysis), with 2 further water molecules", "context": "The cluster is a free molecule that stands for one site of GeO₂, with no lattice to hold it. The etchant is met in acid baths. Clusters and etchants are crossed systematically, so this needn't be a workable etch, and one step's rate isn't a film's etch rate.", "cluster_smiles": "[OH][Ge]([OH])([OH])[O:2][Ge:1]([OH])([OH])[OH]", "etchant_smiles": "[OH3+:3]", "numbered_atoms": "1 is the centre, 2 leaves it, and 3 or an atom like it attacks. Protons on N, O, S and halogens are free to move, so the names are of the starting forms.", "total_charge": 1, "method": {"search": "A learned potential (OrbMol-v2), with a correction for the solvent that we fitted to DFT, searched at random for the complexes, intermediates and saddles, with protons passing directly or by way of the other molecules. It kept only paths on which the named etchant breaks the named bond, though a water may bind the centre too, and which leave the cluster's other bonds whole. So an attack by another of the molecules, on another bond or on a capping group may be faster. Most of that search ran on a quicker network that we taught to copy the potential, which then refined the lowest. All structures are closed shells, so no path by way of radicals, or of the solid's own electrons and holes, was searched.", "structures_and_vibrations": "B3LYP-D4 in PySCF, in a C-PCM continuum of water with SMD's radii (but at least 2 Å for metals), then converged the lowest candidates, followed each saddle downhill to both its ends by relaxations in short steps, and gave the vibrations, by differences of its forces. Its basis is def2-SVP on H to F, and def2-TZVP on heavier atoms without the main groups' f functions, with diffuse functions on N, chalcogens and halogens. Every structure, vibration and energy here is from DFT or beyond. ", "energies": "Final energies are single points by PySCF, in the def2-TZVPD basis with density fitting, in SMD's continuum of water at 25 °C, with SMD18's radii for Br and I and at least 2 Å for each metal. Elements past Kr have def2's scalar-relativistic core potentials, and there is no other relativity, no spin–orbit coupling and no counterpoise correction. The second continuum is C-PCM, with 1.2 times the van der Waals radii (1.32 Å for H, and at least 2.4 Å for metals) and no surface tensions. The values in a vacuum are on the same structures. There most ions with two or more negative charges don't bind their last electrons, which only the basis holds in. CCSD(T) is a composite estimate of its basis limit in a vacuum, with ωB97M-V's solvation energy added: Hartree–Fock in quadruple zeta, MP2's correlation extrapolated from triple and quadruple zeta (both by PySCF), and Psi4's DLPNO-CCSD(T) less its local MP2 in triple zeta, with its normal cut-offs, but for a tight one on pairs and looser ones on triples. The bases are jun-cc-pV(n+d)Z for H, B to F and Al to Cl, cc-pwCVnZ for the d block, and aug-cc-pwCVnZ less its highest diffuse shell for the heavier p block, with core potentials from Cu on. The d block's outer cores and the heavier p block's d shells are correlated, and other cores are frozen. On 14 small reactions of ours, the local approximation was 0.014 eV (0.6% of their mean size) from canonical CCSD(T) on average, and at most 0.04 eV (3%), and bound every complex a little too weakly.", "charges_and_bond_orders": "Charges, Wiberg's bond orders (both in intrinsic atomic orbitals) and frontier levels are ωB97M-V's in SMD. Atoms are numbered by their lines in that point's own structure, and angles are in degrees.", "free_energies": "A free energy adds to each method's energy the zero-point and thermal terms of a rigid rotor and harmonic oscillator, with Grimme's free-rotor entropy for soft modes, at 1 mol/L. Each state is the lowest arrangement that was found for it, with no symmetry number or entropy of conformers, so values are for one bond. Changes of conformer and of hydrogen bonds, the moves of protons away from an intermediate's centre or within the reactants' and products' complexes, and a metal's uptake of water are all taken to be fast.", "barriers_and_rates": "The barrier is the largest rise in free energy along the path, from the separate reactants, their complex, or any intermediate that is reached before that rise's top. B3LYP-D4, with estimated thermal terms, judges which minima off the path are so reached. But where such a minimum seemed deep enough to raise the barrier, and its way in lay within about 30 kJ/mol of that top, ωB97M-V at 25 °C settles it for all methods. Every method's barrier is along the path that is lowest by ωB97M-V, which needn't be its own lowest. Rates are Eyring's, with no tunnelling or recrossing. The continuum is that of pure water at 25 °C at every temperature, which is a rough stand-in for a hot or concentrated bath, and its own entropy is counted in the energy. Bringing molecules together costs a gas's entropy here, so a barrier from the separate reactants probably grows too fast with temperature, by roughly 15 kJ/mol in 100 K, and these rates give no reliable activation energy."}, "known_errors": "These calculations missed their check against measurements, in every method. On 31 measured rates of molecules in water, ωB97M-V's barriers are 13 kJ/mol (17%) off on average, which is over a hundredfold in rate. It orders 49 of 53 clearly different pairs of molecules' rates rightly, but its differences are about as far off as the measured ones are large. Against 19 etch rates of Si, Ge and their compounds, each taken as one site's barrier, it's 27 kJ/mol (30%) off, and orders only 16 of 21 clear pairs rightly, so it doesn't predict selectivities. Its 22 activation energies are 30 kJ/mol (51%) too low on average. No molecule tested an oxidation, fluoride's attack on Si, or any bond of Si or Ge but Si–O, and nothing tested HfO₂, ZrO₂, a low-k film or any III–V compound but AlN. H₃O⁺ has to stay beside the bond, and one of its own few waters attacks, so its barrier is probably higher than in a bath. Water's own path also runs in such a bath, so a barrier above water's doesn't mean that this etchant slows the step. In our own tests, three new searches in place of the one, with an earlier and less thorough way of following them up, moved 102 barriers by 4 kJ/mol (6%) on average, 13 of them by over 10, and by at most 26. Converging and vibrating the structures again in a triple-zeta basis on every atom moved 21 smaller cases' barriers by 1.2 kJ/mol (1.4%) on average, and by at most 4. The forces leave out the grid's response. Adding it, on a finer grid, moved 34 structures' free energies by 0.3 kJ/mol on average (0.4% of a typical barrier), and by at most 3.", "separate_reactants": {"about": "The zero of every level is the cluster alone at 1 mol/L, and the etchant together with its waters at 1 mol/L, each in the continuum.", "cluster": {"centre": "Ge6", "centre's_charge": 1.8, "centre's_neighbours": [{"atoms": "Ge6–O5", "group": "O(Ge), which leaves", "length_ang": 1.78, "bond_order": 0.73, "charge": -0.94, "hydrogen_bonds_accepted": 0}, {"atoms": "Ge6–O7", "group": "OH", "length_ang": 1.769, "bond_order": 0.79, "charge": -0.87, "hydrogen_bonds_accepted": 0, "angle_from_the_leaving_atom": 110}, {"atoms": "Ge6–O8", "group": "OH", "length_ang": 1.774, "bond_order": 0.78, "charge": -0.88, "hydrogen_bonds_accepted": 0, "angle_from_the_leaving_atom": 110}, {"atoms": "Ge6–O9", "group": "OH", "length_ang": 1.768, "bond_order": 0.79, "charge": -0.87, "hydrogen_bonds_accepted": 0, "angle_from_the_leaving_atom": 111}], "highest_filled_eV": -11.494, "lowest_empty_eV": 0.254}, "etchant_with_its_waters": {"molecules": "H₃O⁺ + 2 H₂O", "highest_filled_eV": -12.399}}, "mechanism": "associative: the centre takes a new group, and the bond breaks afterwards", "lowest_path_found": [{"point": "the reactants' complex", "molecules": "Ge₂H₆O₇ + H₃O⁺ + 2 H₂O", "free_energy_at_25_C_kJ_per_mol": {"ωB97M-V": 15.9, "PBE0-D3(BJ)": 8.8, "r²SCAN-D4": 10.2, "LC-ωPBE-D3(BJ)": 17.4, "ωB97M-V in C-PCM": 24.8}, "energy_without_thermal_terms_by_ωB97M-V_kJ_per_mol": -53.5, "centre": "Ge6", "centre's_charge": 1.8, "centre's_neighbours": [{"atoms": "Ge6–O5", "group": "O(Ge), which leaves", "length_ang": 1.768, "bond_order": 0.75, "charge": -0.93, "hydrogen_bonds_accepted": 0}, {"atoms": "Ge6–O7", "group": "OH", "length_ang": 1.778, "bond_order": 0.75, "charge": -0.83, "hydrogen_bonds_accepted": 1, "angle_from_the_leaving_atom": 111}, {"atoms": "Ge6–O8", "group": "OH", "length_ang": 1.776, "bond_order": 0.77, "charge": -0.83, "hydrogen_bonds_accepted": 1, "angle_from_the_leaving_atom": 103}, {"atoms": "Ge6–O9", "group": "OH", "length_ang": 1.767, "bond_order": 0.81, "charge": -0.85, "hydrogen_bonds_accepted": 0, "angle_from_the_leaving_atom": 113}]}, {"point": "saddle 1", "what": "Between the two ends of its descents, Ge6–O11 forms.", "unstable_mode_per_cm": "77i", "that_mode_mostly_changes": ["Ge6–O11"], "free_energy_at_25_C_kJ_per_mol": {"ωB97M-V": 38.3, "PBE0-D3(BJ)": 37.4, "r²SCAN-D4": 33.7, "LC-ωPBE-D3(BJ)": 44.3, "ωB97M-V in C-PCM": 38.9}, "energy_without_thermal_terms_by_ωB97M-V_kJ_per_mol": -38.3, "centre": "Ge6", "centre's_charge": 1.76, "centre's_neighbours": [{"atoms": "Ge6–O5", "group": "O(Ge), which leaves", "length_ang": 1.78, "bond_order": 0.72, "charge": -0.93, "hydrogen_bonds_accepted": 0}, {"atoms": "Ge6–O7", "group": "OH", "length_ang": 1.814, "bond_order": 0.69, "charge": -0.84, "hydrogen_bonds_accepted": 1, "angle_from_the_leaving_atom": 101}, {"atoms": "Ge6–O8", "group": "OH", "length_ang": 1.778, "bond_order": 0.79, "charge": -0.85, "hydrogen_bonds_accepted": 0, "angle_from_the_leaving_atom": 114}, {"atoms": "Ge6–O9", "group": "OH", "length_ang": 1.794, "bond_order": 0.72, "charge": -0.81, "hydrogen_bonds_accepted": 1, "angle_from_the_leaving_atom": 116}, {"atoms": "Ge6–O11", "group": "OH₂", "length_ang": 2.383, "bond_order": 0.2, "charge": -0.73, "hydrogen_bonds_accepted": 0, "angle_from_the_leaving_atom": 86}]}, {"point": "intermediate 1", "what": "an adduct", "molecules": "Ge₂H₈O₈ + H₃O⁺ + H₂O", "free_energy_at_25_C_kJ_per_mol": {"ωB97M-V": 36.3, "PBE0-D3(BJ)": 35.1, "r²SCAN-D4": 30.4, "LC-ωPBE-D3(BJ)": 41.9, "ωB97M-V in C-PCM": 37.0}, "energy_without_thermal_terms_by_ωB97M-V_kJ_per_mol": -39.5, "centre": "Ge6", "centre's_charge": 1.75, "centre's_neighbours": [{"atoms": "Ge6–O5", "group": "O(Ge), which leaves", "length_ang": 1.787, "bond_order": 0.71, "charge": -0.93, "hydrogen_bonds_accepted": 0}, {"atoms": "Ge6–O7", "group": "OH", "length_ang": 1.826, "bond_order": 0.67, "charge": -0.85, "hydrogen_bonds_accepted": 1, "angle_from_the_leaving_atom": 99}, {"atoms": "Ge6–O8", "group": "OH", "length_ang": 1.782, "bond_order": 0.78, "charge": -0.86, "hydrogen_bonds_accepted": 0, "angle_from_the_leaving_atom": 116}, {"atoms": "Ge6–O9", "group": "OH", "length_ang": 1.799, "bond_order": 0.71, "charge": -0.81, "hydrogen_bonds_accepted": 1, "angle_from_the_leaving_atom": 116}, {"atoms": "Ge6–O11", "group": "OH₂", "length_ang": 2.25, "bond_order": 0.26, "charge": -0.71, "hydrogen_bonds_accepted": 0, "angle_from_the_leaving_atom": 88}]}, {"point": "saddle 2", "what": "Between the two ends of its descents, H19 moves from O10 to O5.", "unstable_mode_per_cm": "563i", "that_mode_mostly_changes": ["O10–H19", "O5–H19"], "free_energy_at_25_C_kJ_per_mol": {"ωB97M-V": 40.0, "PBE0-D3(BJ)": 42.4, "r²SCAN-D4": 34.0, "LC-ωPBE-D3(BJ)": 46.3, "ωB97M-V in C-PCM": 43.9}, "energy_without_thermal_terms_by_ωB97M-V_kJ_per_mol": -23.5, "note": "By ωB97M-V, with the thermal terms, it lies under a neighbouring minimum, and so is no barrier from that side.", "centre": "Ge6", "centre's_charge": 1.75, "centre's_neighbours": [{"atoms": "Ge6–O5", "group": "OH(Ge), which leaves", "length_ang": 1.925, "bond_order": 0.5, "charge": -0.84, "hydrogen_bonds_accepted": 0}, {"atoms": "Ge6–O7", "group": "OH", "length_ang": 1.779, "bond_order": 0.77, "charge": -0.86, "hydrogen_bonds_accepted": 0, "angle_from_the_leaving_atom": 94}, {"atoms": "Ge6–O8", "group": "OH", "length_ang": 1.788, "bond_order": 0.73, "charge": -0.84, "hydrogen_bonds_accepted": 1, "angle_from_the_leaving_atom": 91}, {"atoms": "Ge6–O9", "group": "OH", "length_ang": 1.769, "bond_order": 0.8, "charge": -0.88, "hydrogen_bonds_accepted": 0, "angle_from_the_leaving_atom": 98}, {"atoms": "Ge6–O12", "group": "OH₂", "length_ang": 2.1, "bond_order": 0.33, "charge": -0.67, "hydrogen_bonds_accepted": 0, "angle_from_the_leaving_atom": 177}], "other_changing_bonds": [{"atoms": "O5–H19", "length_ang": 1.193, "bond_order": 0.43}, {"atoms": "O10–H19", "length_ang": 1.227, "bond_order": 0.4}]}, {"point": "intermediate 2", "what": "an adduct", "molecules": "Ge₂H₉O₈⁺ + 2 H₂O", "free_energy_at_25_C_kJ_per_mol": {"ωB97M-V": 40.4, "PBE0-D3(BJ)": 45.1, "r²SCAN-D4": 38.5, "LC-ωPBE-D3(BJ)": 48.5, "ωB97M-V in C-PCM": 42.9}, "energy_without_thermal_terms_by_ωB97M-V_kJ_per_mol": -27.6, "centre": "Ge6", "centre's_charge": 1.76, "centre's_neighbours": [{"atoms": "Ge6–O5", "group": "OH(Ge), which leaves", "length_ang": 1.97, "bond_order": 0.44, "charge": -0.79, "hydrogen_bonds_accepted": 0}, {"atoms": "Ge6–O7", "group": "OH", "length_ang": 1.775, "bond_order": 0.78, "charge": -0.86, "hydrogen_bonds_accepted": 0, "angle_from_the_leaving_atom": 93}, {"atoms": "Ge6–O8", "group": "OH", "length_ang": 1.785, "bond_order": 0.74, "charge": -0.84, "hydrogen_bonds_accepted": 1, "angle_from_the_leaving_atom": 89}, {"atoms": "Ge6–O9", "group": "OH", "length_ang": 1.763, "bond_order": 0.81, "charge": -0.87, "hydrogen_bonds_accepted": 0, "angle_from_the_leaving_atom": 97}, {"atoms": "Ge6–O12", "group": "OH₂", "length_ang": 2.065, "bond_order": 0.36, "charge": -0.66, "hydrogen_bonds_accepted": 0, "angle_from_the_leaving_atom": 177}]}, {"point": "saddle 3", "what": "Between the two ends of its descents, Ge6–O5 breaks and H23 moves from O11 to O12.", "unstable_mode_per_cm": "347i", "that_mode_mostly_changes": ["O11–H23", "O12–H23"], "free_energy_at_25_C_kJ_per_mol": {"ωB97M-V": 36.7, "PBE0-D3(BJ)": 39.4, "r²SCAN-D4": 32.5, "LC-ωPBE-D3(BJ)": 41.1, "ωB97M-V in C-PCM": 41.5}, "energy_without_thermal_terms_by_ωB97M-V_kJ_per_mol": -21.5, "note": "By ωB97M-V, with the thermal terms, it lies under a neighbouring minimum, and so is no barrier from that side.", "centre": "Ge6", "centre's_charge": 1.76, "centre's_neighbours": [{"atoms": "Ge6–O5", "group": "OH(Ge), which leaves", "length_ang": 2.238, "bond_order": 0.25, "charge": -0.79, "hydrogen_bonds_accepted": 0}, {"atoms": "Ge6–O7", "group": "OH", "length_ang": 1.772, "bond_order": 0.79, "charge": -0.86, "hydrogen_bonds_accepted": 0, "angle_from_the_leaving_atom": 85}, {"atoms": "Ge6–O8", "group": "OH", "length_ang": 1.776, "bond_order": 0.78, "charge": -0.86, "hydrogen_bonds_accepted": 0, "angle_from_the_leaving_atom": 88}, {"atoms": "Ge6–O9", "group": "OH", "length_ang": 1.783, "bond_order": 0.73, "charge": -0.85, "hydrogen_bonds_accepted": 0, "angle_from_the_leaving_atom": 79}, {"atoms": "Ge6–O11", "group": "OH", "length_ang": 1.869, "bond_order": 0.57, "charge": -0.76, "hydrogen_bonds_accepted": 1, "angle_from_the_leaving_atom": 179}], "other_changing_bonds": [{"atoms": "O11–H23", "length_ang": 1.251, "bond_order": 0.38}, {"atoms": "O12–H23", "length_ang": 1.166, "bond_order": 0.46}]}, {"point": "the products' complex", "molecules": "2 GeH₄O₄ + H₃O⁺ + H₂O", "energy_without_thermal_terms_by_ωB97M-V_kJ_per_mol": -44.3, "centre": "Ge6", "centre's_charge": 1.81, "centre's_neighbours": [{"atoms": "Ge6–O5", "group": "OH(Ge), which leaves", "length_ang": 3.761, "bond_order": 0, "charge": -0.84, "hydrogen_bonds_accepted": 1}, {"atoms": "Ge6–O7", "group": "OH", "length_ang": 1.751, "bond_order": 0.83, "charge": -0.88, "hydrogen_bonds_accepted": 0}, {"atoms": "Ge6–O8", "group": "OH", "length_ang": 1.784, "bond_order": 0.74, "charge": -0.83, "hydrogen_bonds_accepted": 1}, {"atoms": "Ge6–O9", "group": "OH", "length_ang": 1.768, "bond_order": 0.8, "charge": -0.86, "hydrogen_bonds_accepted": 0}, {"atoms": "Ge6–O12", "group": "OH", "length_ang": 1.791, "bond_order": 0.71, "charge": -0.81, "hydrogen_bonds_accepted": 1}]}], "barrier": {"range_over_the_methods_kJ_per_mol": 10.0, "that_range_as_percent_of_ωB97M-V's_barrier": 25, "by_ωB97M-V_it_runs": "from the separate reactants to intermediate 2", "its_parts_by_ωB97M-V_kJ_per_mol": {"energy_in_a_vacuum": -111.5, "the_continuum": 83.9, "zero_point_energy": 13.4, "thermal_enthalpy": -2.0, "minus_T_times_entropy": 56.5}, "the_same_rise_by_the_structures'_B3LYP-D4_kJ_per_mol": 39.4}, "rates": [{"celsius": 25, "barrier_by_ωB97M-V_kJ_per_mol": 40.4, "log10_of_the_rate_per_second_with_1_mol_per_L_of_etchant": {"ωB97M-V": 5.7, "PBE0-D3(BJ)": 4.9, "r²SCAN-D4": 6.0, "LC-ωPBE-D3(BJ)": 4.3, "ωB97M-V in C-PCM": 5.1}, "log10_of_the_dilute_rate_constant_from_the_separate_reactants_by_ωB97M-V_L_per_mol_s": 5.7}, {"celsius": 80, "barrier_by_ωB97M-V_kJ_per_mol": 51.0, "log10_of_the_rate_per_second_with_1_mol_per_L_of_etchant": {"ωB97M-V": 5.3, "PBE0-D3(BJ)": 4.7, "r²SCAN-D4": 5.7, "LC-ωPBE-D3(BJ)": 4.2, "ωB97M-V in C-PCM": 4.8}}, {"celsius": 160, "barrier_by_ωB97M-V_kJ_per_mol": 67.3, "log10_of_the_rate_per_second_with_1_mol_per_L_of_etchant": {"ωB97M-V": 4.8, "PBE0-D3(BJ)": 4.5, "r²SCAN-D4": 5.3, "LC-ωPBE-D3(BJ)": 4.1, "ωB97M-V in C-PCM": 4.5}}], "another_path": {"mechanism": "associative: the centre takes a new group, and the bond breaks afterwards", "points": ["the reactants' complex", "saddle 1", "intermediate 1", "saddle 2", "intermediate 2", {"point": "saddle 4", "what": "Between the two ends of its descents, H23 moves from O11 to O12.", "unstable_mode_per_cm": "336i", "that_mode_mostly_changes": ["O11–H23", "O12–H23"], "free_energy_at_25_C_kJ_per_mol": {"ωB97M-V": 36.6, "PBE0-D3(BJ)": 41.1, "r²SCAN-D4": 31.3, "LC-ωPBE-D3(BJ)": 41.9, "ωB97M-V in C-PCM": 41.2}, "energy_without_thermal_terms_by_ωB97M-V_kJ_per_mol": -23.1, "note": "By ωB97M-V, with the thermal terms, it lies under a neighbouring minimum, and so is no barrier from that side.", "centre": "Ge6", "centre's_charge": 1.76, "centre's_neighbours": [{"atoms": "Ge6–O5", "group": "OH(Ge), which leaves", "length_ang": 2.139, "bond_order": 0.3, "charge": -0.78, "hydrogen_bonds_accepted": 0}, {"atoms": "Ge6–O7", "group": "OH", "length_ang": 1.774, "bond_order": 0.79, "charge": -0.86, "hydrogen_bonds_accepted": 0, "angle_from_the_leaving_atom": 89}, {"atoms": "Ge6–O8", "group": "OH", "length_ang": 1.779, "bond_order": 0.77, "charge": -0.86, "hydrogen_bonds_accepted": 0, "angle_from_the_leaving_atom": 89}, {"atoms": "Ge6–O9", "group": "OH", "length_ang": 1.796, "bond_order": 0.7, "charge": -0.84, "hydrogen_bonds_accepted": 0, "angle_from_the_leaving_atom": 78}, {"atoms": "Ge6–O11", "group": "OH", "length_ang": 1.876, "bond_order": 0.56, "charge": -0.76, "hydrogen_bonds_accepted": 1, "angle_from_the_leaving_atom": 175}], "other_changing_bonds": [{"atoms": "O11–H23", "length_ang": 1.266, "bond_order": 0.36}, {"atoms": "O12–H23", "length_ang": 1.156, "bond_order": 0.47}]}, {"point": "intermediate 3", "what": "an adduct", "molecules": "Ge₂H₈O₈ + H₃O⁺ + H₂O", "free_energy_at_25_C_kJ_per_mol": {"ωB97M-V": 51.7, "PBE0-D3(BJ)": 54.2, "r²SCAN-D4": 48.1, "LC-ωPBE-D3(BJ)": 58.7, "ωB97M-V in C-PCM": 60.3}, "energy_without_thermal_terms_by_ωB97M-V_kJ_per_mol": -23.7, "centre": "Ge6", "centre's_charge": 1.75, "centre's_neighbours": [{"atoms": "Ge6–O5", "group": "OH(Ge), which leaves", "length_ang": 2.17, "bond_order": 0.28, "charge": -0.79, "hydrogen_bonds_accepted": 0}, {"atoms": "Ge6–O7", "group": "OH", "length_ang": 1.821, "bond_order": 0.7, "charge": -0.9, "hydrogen_bonds_accepted": 0, "angle_from_the_leaving_atom": 177}, {"atoms": "Ge6–O8", "group": "OH", "length_ang": 1.799, "bond_order": 0.72, "charge": -0.83, "hydrogen_bonds_accepted": 1, "angle_from_the_leaving_atom": 81}, {"atoms": "Ge6–O9", "group": "OH", "length_ang": 1.783, "bond_order": 0.76, "charge": -0.87, "hydrogen_bonds_accepted": 0, "angle_from_the_leaving_atom": 80}, {"atoms": "Ge6–O11", "group": "OH", "length_ang": 1.816, "bond_order": 0.67, "charge": -0.8, "hydrogen_bonds_accepted": 1, "angle_from_the_leaving_atom": 83}]}, {"point": "saddle 5", "what": "Between the two ends of its descents, Ge6–O5 breaks.", "unstable_mode_per_cm": "61i", "that_mode_mostly_changes": ["O5–Ge6"], "free_energy_at_25_C_kJ_per_mol": {"ωB97M-V": 51.7, "PBE0-D3(BJ)": 54.7, "r²SCAN-D4": 49.8, "LC-ωPBE-D3(BJ)": 59.4, "ωB97M-V in C-PCM": 57.5}, "energy_without_thermal_terms_by_ωB97M-V_kJ_per_mol": -22.7, "centre": "Ge6", "centre's_charge": 1.77, "centre's_neighbours": [{"atoms": "Ge6–O5", "group": "OH(Ge), which leaves", "length_ang": 2.421, "bond_order": 0.18, "charge": -0.81, "hydrogen_bonds_accepted": 0}, {"atoms": "Ge6–O7", "group": "OH", "length_ang": 1.799, "bond_order": 0.7, "charge": -0.8, "hydrogen_bonds_accepted": 1, "angle_from_the_leaving_atom": 80}, {"atoms": "Ge6–O8", "group": "OH", "length_ang": 1.791, "bond_order": 0.73, "charge": -0.83, "hydrogen_bonds_accepted": 1, "angle_from_the_leaving_atom": 77}, {"atoms": "Ge6–O9", "group": "OH", "length_ang": 1.779, "bond_order": 0.78, "charge": -0.86, "hydrogen_bonds_accepted": 0, "angle_from_the_leaving_atom": 76}, {"atoms": "Ge6–O11", "group": "OH", "length_ang": 1.802, "bond_order": 0.73, "charge": -0.89, "hydrogen_bonds_accepted": 0, "angle_from_the_leaving_atom": 177}]}, "the products' complex"], "barrier_at_25_C_kJ_per_mol": {"ωB97M-V": 51.7, "PBE0-D3(BJ)": 54.7, "r²SCAN-D4": 49.8, "LC-ωPBE-D3(BJ)": 59.4, "ωB97M-V in C-PCM": 60.3}}, "net_reaction": {"about": "That bond's reaction with the neutral reagent, between separate molecules in the continuum with no explicit water, each at 1 mol/L but for water, which is pure. Against eight measured equilibria, ωB97M-V's net reactions are 28 kJ/mol (109%) too favourable for the four in which HF replaces a borate's OH, and 6 (47%) off on average for the rest.", "smiles": "O + [OH][Ge]([OH])([OH])[O][Ge]([OH])([OH])[OH] >> [OH][Ge]([OH])([OH])[OH] + [OH][Ge]([OH])([OH])[OH]", "free_energy_at_25_C_kJ_per_mol": {"ωB97M-V": -7.4, "PBE0-D3(BJ)": -7.2, "r²SCAN-D4": -7.9, "LC-ωPBE-D3(BJ)": -6.9, "CCSD(T)": -6.5, "ωB97M-V in C-PCM": -3.5}, "energy_without_thermal_terms_by_ωB97M-V_kJ_per_mol": 12.1}, "other_saddles_or_held_points": {"about": "These are the structures' own B3LYP-D4 energies, with no thermal terms, above the reactants' complex. None is on the paths above.", "list": [{"between": ["the reactants' complex", "an adduct"], "is_a_saddle": true, "energy_kJ_per_mol": 34.2, "changing_bonds_ang": ["Ge–O 2.15", "O–H 1.16", "O–H 1.27"]}, {"between": ["intermediate 3", "an adduct"], "is_a_saddle": true, "energy_kJ_per_mol": 72.8, "changing_bonds_ang": ["O–H 1.82", "O–H 1.31", "O–H 1.41", "O–H 1.07", "O–H 1.13"]}]}, "starts_in_the_search": 9584, "series": ["Ge–OGe(OH)₃, with OH or F on the centre, in which what changes is the number of F groups on the centre", "Ge(OH)₃ bound to a bridge or a halogen, in which what changes is the group that leaves", "M(OH)₃–OM(OH)₃, in which what changes is the element M", "Ge(OH)₃–OGe(OH)₃ with each etchant"], "structures_ang": {"the separate cluster": ["O -1.713 0.677 0.645", "Ge -0.489 -0.357 1.429", "O 0.066 0.239 2.997", "O -1.063 -1.975 1.843", "O 0.837 -0.387 0.258", "Ge 0.955 0.186 -1.424", "O 2.352 1.255 -1.607", "O -0.570 0.955 -1.904", "O 1.410 -1.136 -2.508", "H -2.595 0.633 1.051", "H 0.411 1.146 2.950", "H -1.401 -2.460 1.071", "H 2.268 2.072 -1.087", "H -1.192 0.974 -1.143", "H 0.725 -1.821 -2.571"], "the reactants' complex": ["O 0.602 -3.125 2.090", "Ge 0.225 -1.498 1.523", "O 0.838 -0.453 2.796", "O -1.531 -1.288 1.212", "O 0.971 -1.228 -0.059", "Ge 1.290 0.224 -1.016", "O 0.247 1.571 -0.508", "O 0.813 -0.265 -2.656", "O 2.963 0.777 -0.886", "O -1.940 -0.653 -2.737", "O -2.170 0.544 -0.519", "O 0.744 2.194 2.062", "H 0.221 -3.819 1.527", "H 0.797 0.508 2.561", "H -2.080 -1.369 2.011", "H 0.445 1.875 0.421", "H 1.154 0.328 -3.347", "H 3.610 0.076 -1.078", "H -0.969 -0.548 -2.872", "H -2.160 0.061 -1.444", "H -2.362 -0.206 -3.488", "H -2.020 -0.176 0.180", "H -1.310 1.078 -0.502", "H 0.050 2.715 2.499", "H 1.570 2.678 2.229"], "saddle 1": ["O -1.578 -2.470 -0.650", "Ge -0.434 -1.974 0.615", "O -0.707 -3.009 2.018", "O 1.271 -2.014 0.080", "O -0.815 -0.305 0.995", "Ge -0.950 1.222 0.090", "O 0.225 2.273 0.988", "O -2.498 2.066 0.318", "O -0.053 1.298 -1.462", "O 2.244 0.090 -1.117", "O -2.411 0.035 -1.370", "O 2.831 1.582 0.818", "H -1.291 -3.227 -1.187", "H -0.050 -2.869 2.722", "H 1.612 -2.905 -0.112", "H -0.033 2.408 1.914", "H -2.362 2.881 0.830", "H -0.589 0.925 -2.181", "H 1.945 -0.777 -0.694", "H 3.369 2.355 0.584", "H 1.384 0.546 -1.392", "H -3.338 0.192 -1.131", "H -2.273 -0.937 -1.293", "H 2.597 0.691 -0.333", "H 1.905 1.922 0.949"], "intermediate 1": ["O -1.565 -2.448 -0.665", "Ge -0.426 -1.976 0.616", "O -0.723 -3.025 2.003", "O 1.280 -2.029 0.086", "O -0.790 -0.305 1.001", "Ge -0.984 1.196 0.050", "O 0.200 2.262 0.941", "O -2.503 2.087 0.320", "O -0.047 1.279 -1.484", "O 2.248 0.083 -1.112", "O -2.397 0.056 -1.278", "O 2.799 1.586 0.823", "H -1.254 -3.159 -1.250", "H -0.084 -2.888 2.723", "H 1.619 -2.921 -0.102", "H -0.062 2.406 1.864", "H -2.327 2.896 0.829", "H -0.555 0.914 -2.227", "H 1.954 -0.787 -0.691", "H 3.335 2.361 0.593", "H 1.385 0.534 -1.391", "H -3.321 0.191 -1.011", "H -2.238 -0.919 -1.242", "H 2.590 0.687 -0.325", "H 1.865 1.918 0.930"], "saddle 2": ["O 1.800 -0.761 -1.640", "Ge 1.891 -0.729 0.133", "O 3.384 0.107 0.564", "O 1.791 -2.302 0.920", "O 0.461 0.264 0.588", "Ge -1.382 -0.264 0.762", "O -1.649 0.701 2.233", "O -0.917 -1.983 0.919", "O -1.948 0.333 -0.805", "O 0.614 2.533 -0.224", "O 0.109 1.257 -2.462", "O -3.403 -0.763 1.038", "H 2.578 -1.150 -2.074", "H 3.604 0.024 1.507", "H 0.835 -2.513 1.030", "H -0.809 1.068 2.554", "H -1.668 -2.593 0.989", "H -1.219 0.642 -1.393", "H 0.572 1.406 0.260", "H 1.509 2.903 -0.132", "H 0.486 2.311 -1.191", "H 0.010 1.478 -3.401", "H 0.775 0.535 -2.402", "H -3.621 -1.189 1.886", "H -3.802 -1.314 0.341"], "intermediate 2": ["O 1.816 -0.777 -1.639", "Ge 1.924 -0.738 0.128", "O 3.398 0.118 0.566", "O 1.791 -2.289 0.946", "O 0.469 0.251 0.581", "Ge -1.425 -0.265 0.753", "O -1.645 0.691 2.233", "O -0.914 -1.970 0.884", "O -1.952 0.368 -0.806", "O 0.645 2.623 -0.209", "O 0.077 1.224 -2.458", "O -3.410 -0.760 1.026", "H 2.592 -1.162 -2.079", "H 3.617 0.034 1.510", "H 0.831 -2.493 1.036", "H -0.796 1.036 2.554", "H -1.650 -2.599 0.952", "H -1.212 0.666 -1.392", "H 0.578 1.268 0.325", "H 1.542 2.989 -0.151", "H 0.506 2.392 -1.159", "H -0.083 1.368 -3.402", "H 0.752 0.512 -2.390", "H -3.632 -1.195 1.869", "H -3.820 -1.293 0.321"], "saddle 3": ["O -2.631 0.675 -0.312", "Ge -1.596 1.469 -1.504", "O -2.753 1.832 -2.789", "O -0.794 2.968 -1.020", "O -0.339 0.330 -2.153", "Ge 1.094 -0.559 -0.681", "O 2.338 -0.143 -1.873", "O 0.144 -2.056 -0.776", "O 0.441 0.798 0.273", "O -0.530 -0.076 2.708", "O 2.295 -1.333 0.525", "O 1.423 -1.840 2.720", "H -2.135 0.374 0.468", "H -2.369 2.370 -3.501", "H -0.084 2.737 -0.392", "H 1.961 0.362 -2.611", "H -0.690 -1.927 -1.255", "H 0.124 0.518 1.167", "H -0.555 0.564 3.439", "H -1.433 -0.430 2.642", "H -0.619 -0.190 -2.927", "H 3.126 -0.838 0.620", "H 1.862 -1.623 1.662", "H 0.631 -1.226 2.816", "H 1.087 -2.753 2.752"], "the products' complex": ["O -1.009 3.692 -0.977", "Ge -0.815 1.980 -0.575", "O -2.120 1.203 -1.454", "O -0.880 1.717 1.201", "O 0.743 1.295 -1.075", "Ge -0.420 -2.270 -0.779", "O 0.787 -1.359 -1.661", "O -2.003 -1.502 -1.071", "O -0.396 -3.977 -1.237", "O 2.723 0.976 0.825", "O 0.726 -0.061 2.127", "O 0.024 -2.252 0.957", "H -0.348 4.255 -0.541", "H -2.114 0.222 -1.322", "H -1.733 1.935 1.614", "H 0.749 -0.384 -1.472", "H -2.732 -1.898 -0.564", "H -0.783 -4.138 -2.114", "H 3.166 1.718 1.269", "H 3.435 0.396 0.506", "H 1.458 1.334 -0.394", "H 0.024 0.621 1.844", "H 1.582 0.263 1.689", "H -0.531 -2.821 1.518", "H 0.466 -0.942 1.685"], "saddle 4": ["O -2.288 0.810 -0.260", "Ge -1.280 1.454 -1.545", "O -2.435 1.649 -2.869", "O -0.469 3.004 -1.296", "O -0.038 0.223 -2.090", "Ge 1.209 -0.646 -0.585", "O 2.539 -0.686 -1.758", "O 0.069 -2.006 -0.459", "O 0.802 0.943 0.148", "O -1.353 -0.163 2.218", "O 2.211 -1.344 0.839", "O 0.875 -1.441 2.856", "H -1.811 0.515 0.550", "H -2.069 2.142 -3.621", "H 0.272 2.872 -0.678", "H 2.295 -0.261 -2.596", "H -0.725 -1.873 -0.999", "H 0.828 0.920 1.118", "H -1.450 0.589 2.826", "H -2.109 -0.739 2.421", "H -0.325 -0.334 -2.837", "H 3.043 -0.869 1.001", "H 1.545 -1.421 1.913", "H 0.009 -0.974 2.630", "H 0.655 -2.363 3.075"], "intermediate 3": ["O -1.766 3.008 0.168", "Ge -1.157 1.588 -0.683", "O 0.292 2.148 -1.561", "O -2.330 0.801 -1.725", "O -0.578 0.311 0.446", "Ge -0.387 -1.835 0.184", "O -0.212 -3.645 0.074", "O -2.004 -1.608 -0.569", "O -0.194 -1.723 1.954", "O 1.546 1.190 1.877", "O 1.014 -1.349 -0.865", "O 2.320 0.800 -0.603", "H -2.644 2.866 0.562", "H 0.304 3.103 -1.744", "H -2.368 -0.156 -1.465", "H -0.288 -3.976 -0.834", "H -2.349 -2.453 -0.901", "H -0.003 -2.604 2.315", "H 1.874 0.614 2.587", "H 1.538 2.089 2.244", "H 0.121 0.641 1.074", "H 1.523 -2.129 -1.144", "H 2.219 1.000 0.380", "H 1.682 1.439 -1.052", "H 1.849 -0.119 -0.719"], "saddle 5": ["O -1.749 3.136 -0.032", "Ge -1.142 1.625 -0.718", "O 0.308 2.105 -1.650", "O -2.330 0.779 -1.701", "O -0.601 0.425 0.485", "Ge -0.384 -1.968 0.180", "O 0.970 -1.396 -0.858", "O -2.019 -1.634 -0.469", "O -0.191 -1.730 1.932", "O 1.673 1.262 1.813", "O -0.151 -3.733 -0.098", "O 2.307 0.762 -0.667", "H -2.637 3.047 0.355", "H 0.333 3.046 -1.895", "H -2.354 -0.164 -1.399", "H 1.441 -2.148 -1.257", "H -2.379 -2.433 -0.891", "H 0.079 -2.567 2.348", "H 2.032 0.696 2.516", "H 1.743 2.173 2.142", "H 0.135 0.745 1.061", "H -0.814 -4.275 0.358", "H 2.235 0.998 0.314", "H 1.666 1.396 -1.127", "H 1.830 -0.147 -0.744"]}, "run_times": ["search by a learned potential (OrbMol-v2) plus a model of solvation (25 atoms): 792 s on 32 vCPUs (AMD EPYC).", "convergence of saddles, with the descents to their ends, by B3LYP-D4 in C-PCM water, in PySCF, 7 runs (25 atoms): 368 to 1,022 s each on 8 vCPUs (AMD EPYC, Intel Xeon).", "relaxation of the lowest candidates by B3LYP-D4 in C-PCM water, in PySCF, 6 runs (15 to 25 atoms): 366 to 617 s each on 8 vCPUs (AMD EPYC, Intel Xeon).", "vibrations by B3LYP-D4 in C-PCM water, in PySCF, 11 runs (15 to 25 atoms): 256 to 1,285 s each on 16 vCPUs (AMD EPYC, Intel Xeon).", "def2-TZVPD single points in PySCF, in four functionals in SMD water, and in ωB97M-V also in C-PCM and a vacuum, 11 runs (25 atoms): 426 to 736 s each on 8 vCPUs (AMD EPYC, Intel Xeon).", "search by a learned potential (OrbMol-v2) plus a model of solvation, 2 runs (10 to 15 atoms): 130 to 163 s each on 16 vCPUs (AMD EPYC).", "relaxation of the lowest candidates by B3LYP-D4 in C-PCM water, in PySCF, 3 runs (3 to 10 atoms): 17 to 128 s each on 4 vCPUs (AMD EPYC, Intel Xeon).", "vibrations by B3LYP-D4 in C-PCM water, in PySCF, 3 runs (3 to 10 atoms): 7 to 126 s each on 4 vCPUs (AMD EPYC).", "search by a learned potential (OrbMol-v2) plus a model of solvation, 2 runs (3 to 9 atoms): 10 to 198 s each on 4 vCPUs (AMD EPYC, Intel Xeon).", "def2-TZVPD single points in PySCF, in four functionals in SMD water, and in ωB97M-V also in C-PCM and a vacuum, 4 runs (3 to 15 atoms): 18 to 336 s each on 4 vCPUs (AMD EPYC, Intel Xeon)."]}